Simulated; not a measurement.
{"formula": "La8FePd2", "space_group": "C2/m", "property": "magnetic ground state among collinear orders", "method": {"name": "r²SCAN", "program": "dft", "known_error": "On metals of V to Ni other than oxides and halides in our tests, it told rightly whether a magnet has a net moment or is an antiferromagnet in 82 of 96, made strong magnets' net moments 14% too large on average, and gave moments to 13 of 22 that have no magnetic order. Its competing phases and elements may have used any of our builds. Put on one zero, their energies agreed within 0.13 meV per atom in nine of ten, but about one magnetic run in fifty ended in another state."}, "notes": ["The moments are spins alone, and a site's is that within a sphere whose radius is about 0.4 of its atom's shortest bond.", "A label such as La1 counts that element's sites, in the structure's order.", "r²SCAN puts the magnetic metals Cr, Fe and Co too low in energy beside many of their compounds, so one that has been made can seem unstable, most of all where that element is among its competing phases.", "Plain r²SCAN's moments in the antiferromagnetic metals that we tested were about right where the measured ones are large, but 1 to 2 μB too high where those are about 2 μB or less. Plain r²SCAN also gives moments, small or large, to many metals that have no magnetic order."], "caution": "Some of these results are doubtful; see the notes after them.", "structure": {"cell": {"a": 13.152, "b": 7.307, "c": 7.52, "beta": 93.69}, "sites": [["La", "4i", 0.2117, 0, 0.9064], ["La", "4i", 0.3004, 0, 0.4104], ["La", "8j", 0.035, 0.252, 0.2406], ["Fe", "2a", 0, 0, 0], ["Pd", "4i", 0.1099, 0, 0.5555]], "relaxed_in": "r²SCAN", "starting_structure": "a calculated one from the Alexandria database"}, "values": {"magnetic_order": "antiferromagnetic", "kind_of_order_is_decided_in_this_method": true, "net_moment_μB_per_formula_unit": 0.0, "site_moments_μB": {"La1": [0.09, -0.09], "La3": [0.04, -0.04], "Fe": [0.34, -0.34]}, "list_of_orders": [{"order": "the ground state's order (spins opposed in all of the Fe–Fe pairs at 7.49 Å and none at 7.54 Å)", "energy_meV_per_magnetic_atom": -23}, {"order": "spins opposed in none of the Fe–Fe pairs at 7.49 Å and all at 7.54 Å", "energy_meV_per_magnetic_atom": -9.2}, {"order": "spins opposed in all of the Fe–Fe pairs at 7.49 Å and all at 7.54 Å", "energy_meV_per_magnetic_atom": -1.8}, {"order": "parallel spins (0.7 μB on Fe)", "energy_meV_per_magnetic_atom": 0}]}, "ground_state": {"method": "r²SCAN", "program": "dft", "energy_above_hull_meV_per_atom": 137}, "notes_on_the_results": {"notes": ["By their coarse meshes of k-points, the list's energies can be several meV off.", "Spins are parallel out to 7.31 Å, and opposed in 2/3 of the Fe–Fe pairs at 7.52 Å and in all at 10.33 Å. The spins form alternating (100) layers, 6.6 Å apart.", "This is the lowest state found from 11 collinear starts. The list's distances and energies, per Fe, are from rougher runs with fewer k-points, on the structure relaxed from parallel spins. With the two compared states relaxed and with the full k-points, this state lies 23 meV per Fe below parallel spins. The list leaves out the state without moments, which lies at +41."]}}